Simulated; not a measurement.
{"formula": "ScCuZn", "space_group": "P-62m", "property": "orbital make-up of the electronic states", "method": {"name": "r²SCAN, with Löwdin's projections of the states", "program": "our DFT code", "known_error": "In our tests on 61 crystals, our DFT code and VASP agreed within 0.05 eV on a centre and 1 point on a share nine times in ten, but another choice of orbitals often changes a share by 10 to 60% of itself, and typically moves a centre by 0.1 eV, or by 0.3 for an early metal's d and 0.7 for a metal's p."}, "notes": ["Our DFT code projects the states on free atoms' orbitals, made orthogonal by Löwdin's method, and our own script averages over energy, so counts and shares are approximate.", "A shell's centre is the mean energy of the middle 80% of its filled states, over all its element's atoms, and its marks are the means around their 10% and 90% points. Its count includes its share of the bonds, so a formally empty shell has one too.", "In our tests against measurement (in arXiv:1505.05245 and arXiv:2007.11150), r²SCAN put the d states of Zn and Cd 1.6 to 3.2 eV too high.", "Energies are from the Fermi level, and states are counted down to −12 eV, or −17 for Sc 3d and Zn 3d. A shell may have gaps between its marks, so its centre is a mean and needn't be a level. Weight in a distant band can pull a mark far out, and the centre too.", "Densities of states are of both spins, and are converged to about 5%, except beside narrow peaks and in dips. Those at the Fermi level are averaged over about 0.1 eV, so beside a steep edge they take in its tail.", "The rest of the states lies in shells that aren't named, such as most elements' outer s, or in no orbital, as between the atoms. Most metals' empty p shells aren't projected on, so their neighbours' counts and shares take in part of that weight.", "The d shell of Sc is wide enough to take in part of the neighbours' states, so its weight in the filled states and at the Fermi level can be too high."], "caution": "The crystal's structure or ground state is in some doubt; see the notes after the results.", "structure": {"cell": {"a": 6.801, "c": 3.61}, "sites": [["Sc", "3f", 0.4106, 0, 0], ["Cu", "1a", 0, 0, 0], ["Cu", "2d", "1/3", "2/3", 0.5], ["Zn", "3g", 0.7492, 0, 0.5]], "relaxed_in": "r²SCAN", "starting_structure": "a calculated one from the Open Quantum Materials Database"}, "values": {"filled_shells": {"Sc 3d": {"electrons_per_atom": 2.0, "centre_eV": -1.78, "lower_mark_eV": -4.8, "upper_mark_eV": -0.2}, "Cu 3d": {"electrons_per_atom": 9.7, "centre_eV": -3.45, "lower_mark_eV": -4.0, "upper_mark_eV": -2.9}, "Zn 3d": {"electrons_per_atom": 10.0, "centre_eV": -7.25, "lower_mark_eV": -7.5, "upper_mark_eV": -7.0}}, "states_at_the_fermi_level_per_eV_per_atom": 0.64, "mean_states_per_eV_per_atom_in_ranges_from_the_fermi_level": {"−1.5 to 0 eV": 0.52, "−0.3 to 0 eV": 0.67, "0 to 0.3 eV": 0.71, "0 to 1.5 eV": 0.55}, "shares_at_the_fermi_level_percent": {"Sc 3d": 57, "Cu 3d": 5, "Zn 3d": 1, "the rest": 38}, "states_at_the_fermi_level_per_eV_per_atom_of_its_element": {"Sc 3d": 1.08, "Cu 3d": 0.087, "Zn 3d": 0.01}}, "ground_state": {"method": "r²SCAN", "program": "our DFT code", "energy_above_hull_meV_per_atom": 0, "magnetic_order": "none"}, "notes_on_the_results": {"notes": ["Within 1.5 eV of the Fermi level the density of states, per eV and atom and averaged over about 0.1 eV, is highest (0.83) at −0.35 eV. Within 1.5 eV of the Fermi level it is lowest (0.25) at the lower end of that range.", "The remaining notes are on the crystal's structure and ground state.", "Learned potentials relaxed some other structures of this formula and put them higher, and DFT didn't calculate them, so one may still be lower."]}, "run_times": {"this_property": ["Our DFT code, r²SCAN single point with density of states (9 atoms, 360 k-points, 2,178-point k-mesh for the density of states): 2.1 min on 4 vCPUs (Intel Xeon)."]}}